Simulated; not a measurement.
{"material": "amorphous Zr₅₀Ni₂₄B₁₉Ir₇", "family": "amorphous metals", "design": {"base": "Zr", "second": "Ir", "second_percent": 7, "third": "B", "third_percent": 19, "fourth": "Ni", "fourth_percent": 24}, "nominal_atomic_percent": {"B": 19.0, "Ir": 7.0, "Ni": 24.0, "Zr": 50.0}, "method": "The learned potential PET-MAD-S 1.6 cooled 6 melts of about 100 atoms (starting temperature 3700 to 3900 K) at 100 to 110 K/ps, with its pressure corrected to DFT's, to 45% of their starting temperature, and then to 300 K in a few ps. r²SCAN then relaxed each glass's atoms and volume at 0 K. So fast a quench leaves more disorder than a real glass has, and the composition may really crystallise or unmix. VASP then calculated the cells in r²SCAN at one k-point, without spin. A cell counts as relaxed if no force is over 0.15 eV/Å. For the moduli, our DFT code relaxed the atoms of each cell further, to a tolerance of 0.01 eV/Å, in r²SCAN at one k-point, at VASP's volume and with spin treated as in VASP. In the cells that gave moduli, atoms moved by up to 0.80 Å, so some of the moduli are of a slightly different structure from the other values'. Our DFT code then relaxed the atoms again under each of six strains, at ±1%. A cell gives no moduli if an atom then moves by over 0.15 Å. The cells that stay elastic may be stiffer than the others. A standard error from two or three cells can be far too small. One k-point is coarse for a metal, so a finer mesh could move the moduli either way. The moduli are Voigt's averages, an upper bound. Neighbours are counted within the mean of their solid-angle shells (but within 0.4 Å of the sum of their covalent radii for a pair of B or P with B, Si, P or Ge), and their means are over the atoms. The mean bond length averages each kind of bond's median. In the list of neighbours alone, the pairs of Zr with any metal are instead counted up to the first minimum in each pair's radial distribution function, pooled over our metallic glasses: 3.94 Å for Ir–Zr, 3.74 Å for Ni–Zr and 4.18 Å for Zr–Zr. Those minima are broad, and cutoffs that were 0.1 Å shorter would lower the count around Zr by 2%. The longest of those pairs needn't touch. The solid-angle shells leave out a large atom's furthest neighbours, so the mean coordination number is under this list's average of 13.0, and the mean bond length is shorter than it would be over this list's pairs. Counts up to those minima weren't in the check against measurements. The formation energy is from the elements' crystals and molecules, whose runs had their own cutoff and k-meshes, with no correction.", "check_against_measurements": {"summary": "Against measurements on amorphous metals, this method's mean error, and its root-mean-square error in a change, were: density 3% high and 9% (31 cases); Young's modulus 9% low and 17% (58 cases, and 2 with no value). Over amorphous materials of all sorts, they were 1% high and 2% for 50 bond lengths, and 1% high and 13% for 53 coordination numbers. No formation energy or thermal conductivity was compared. Magnetisations were compared almost only for alloys rich in Fe, Co and Ni. The spins start parallel, so a dilute alloy can keep a moment here and really be no ferromagnet, as Co₄₅Y₅₅ did, with 0.12 T. Moduli for which DFT relaxed the atoms under strain, as here, weren't compared with measurements. In those that were, a learned potential proposed how the atoms shift, which relaxes them less fully, and so gives stiffer values. So this record's method is probably further below measured moduli, on average, than that comparison shows.", "properties": {"density": {"bar": "missed, with an error in a change of 9%, against a bar of 5.5% and 80% for predicting no change", "least_change_taken_as_resolved": "10%"}, "Young's modulus": {"bar": "unchecked", "least_change_taken_as_resolved": "22%"}}}, "density_g_per_cm3": {"mean": 7.756, "standard_error": 0.013, "cells": 6}, "youngs_modulus_gpa": {"mean": 93.131, "standard_error": 7.189, "cells": 3}, "mean_coordination": {"mean": 11.563, "standard_error": 0.06, "cells": 6}, "mean_bond_length_angstrom": {"mean": 2.822, "standard_error": 0.004, "cells": 6}, "formation_energy_ev_per_atom": {"mean": -0.404, "standard_error": 0.005, "cells": 6}, "reuss_lower_bound_on_youngs_modulus_gpa": 86.549, "neighbours": {"B": {"B": {"number": 0.544, "median_distance_angstrom": 1.729}, "Ir": {"number": 0.325, "median_distance_angstrom": 2.221}, "Ni": {"number": 1.658, "median_distance_angstrom": 2.12}, "Zr": {"number": 5.895, "median_distance_angstrom": 2.556}}, "Ir": {"B": {"number": 0.881, "median_distance_angstrom": 2.221}, "Ir": {"number": 0.238, "median_distance_angstrom": 3.044}, "Ni": {"number": 1.833, "median_distance_angstrom": 2.732}, "Zr": {"number": 8.405, "median_distance_angstrom": 2.888}}, "Ni": {"B": {"number": 1.312, "median_distance_angstrom": 2.12}, "Ir": {"number": 0.535, "median_distance_angstrom": 2.732}, "Ni": {"number": 1.625, "median_distance_angstrom": 2.589}, "Zr": {"number": 7.34, "median_distance_angstrom": 2.779}}, "Zr": {"B": {"number": 2.24, "median_distance_angstrom": 2.556}, "Ir": {"number": 1.177, "median_distance_angstrom": 2.888}, "Ni": {"number": 3.523, "median_distance_angstrom": 2.779}, "Zr": {"number": 9.04, "median_distance_angstrom": 3.338}}}, "notes_on_the_results": {"remarks": ["Cell 1 gave no elastic constants. An atom moved by over 0.15 Å under a strain of 1%, which doesn't count as elastic.", "Cell 2 gave no elastic constants. An atom moved by over 0.15 Å under a strain of 1%, which doesn't count as elastic.", "Cell 3 gave no elastic constants. An atom moved by over 0.15 Å under a strain of 1%, which doesn't count as elastic."]}, "run_times": ["tight r²SCAN relaxation in our DFT code, 6 runs (100 atoms): 32 to 142 s each on 16 vCPUs (AMD EPYC).", "r²SCAN relaxations in our DFT code at a strain of each sign, 24 runs (100 atoms): 84 to 256 s each on 16 vCPUs (AMD EPYC, Intel Xeon)."]}